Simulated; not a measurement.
{"formula": "La2CoCu", "space_group": "P2_1/m", "property": "magnetic moments under pressure", "method": {"name": "r²SCAN, from cells of slightly less and more volume with the shape and atoms relaxed, at 0 K", "program": "dft", "known_error": "In our tests of r²SCAN on three strongly magnetic metals, the net moment's fall with pressure was within 12% of the measured one in two of them, but three times too small in YFe₂, and in 29 crystals whose d ln m/d ln V was 1 or more, another meta-GGA found no magnetic order in half, and typically differed by a factor of two in the rest."}, "notes": ["The remaining notes are on the crystal's structure and ground state.", "r²SCAN puts the magnetic metals Cr, Fe and Co too low in energy beside many of their compounds, so one that has been made can seem unstable, most of all where that element is among its competing phases.", "r²SCAN can give a metal moments that are too large, or that the real one lacks, and can choose the wrong order."], "values": {"log_moment_slope_with_log_volume": 2.86, "hydrostatic_bulk_modulus_GPa": 42.0}, "structure": {"cell": {"a": 5.479, "b": 4.641, "c": 8.037, "beta": 111.83}, "sites": [["La", "2e", 0.1983, 0.25, 0.4248], ["La", "2e", 0.2259, 0.25, 0.9342], ["Co", "2e", 0.6319, 0.25, 0.2777], ["Cu", "2e", 0.6212, 0.25, 0.7749]], "relaxed_in": "r²SCAN", "starting_structure": "a calculated one from the Alexandria database"}, "ground_state": {"method": "r²SCAN", "program": "dft", "energy_above_hull_meV_per_atom": 104, "magnetic_order": "antiferromagnetic"}, "notes_on_the_results": {"notes": ["With 2% less and more volume (steps of 0.02 in ln V), and the shape and atoms relaxed, in the same magnetic order, the pressure changes by +0.87 and −0.81 GPa, which is a bulk modulus of 42.0 GPa. Each 1% of volume changes a by 0.54%, b by 0.17% and c by 0.25%, and the angles too.", "The integral of the spin density's size, which is 0.55 μB per atom, changes by −6.16% when squeezed and by +5.27% when stretched, so d ln m/d ln V is 2.86."]}, "run_times": {"this_property": ["r²SCAN relaxation in a fixed cell, 7 runs (16 atoms, 240 k-points, spin-polarised): from 69 s (2 steps) to 2.0 min (3 steps) on 16 vCPUs, summing to 11 min."]}}